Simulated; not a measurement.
{"formula": "AgMn7O12", "space_group": "Im-3", "property": "Bader charges", "method": {"name": "r²SCAN+U (U = 1.7 eV on Mn), with Bader's analysis of the density", "program": "our DFT code", "known_error": "In our tests on over 100 crystals, our DFT code's and VASP's mean charges of an element differed by 0.01 e in the median, and by about 0.3 e at most, in perchlorates, where our DFT code's match a calculation with all the electrons."}, "notes": ["Sites are numbered by element in the order of the structure's list, and are given only where an element's atoms differ by 0.05 e or more.", "A Bader charge is not an oxidation state: in a salt it's usually smaller, and in an alloy it also counts how the atoms share the space.", "Our own script averages the atoms' charges, and gives any maximum of the density on a bond between two like atoms of a non-metal or metalloid to those atoms.", "Electrons between the atoms, as in an electride, count as an atom's unless the density has a maximum there.", "The remaining notes are on the crystal's structure and ground state.", "r²SCAN+U can choose the wrong magnetic order, or give one to a crystal that really has none."], "caution": "The crystal's structure or ground state is in some doubt; see the notes after the results.", "values": {"mean_charges_e": {"Ag": 0.73, "Mn": 1.89, "O": -1.16}, "charges_of_unlike_sites_e": {"Mn1": 1.82, "Mn2": 1.94}, "mean_basin_volumes_Å3": {"Ag": 15.1, "Mn": 7.7, "O": 10.8}}, "structure": {"cell": {"a": 7.348}, "sites": [["Ag", "2a", 0, 0, 0], ["Mn", "6b", 0, 0.5, 0.5], ["Mn", "8c", 0.25, 0.25, 0.25], ["O", "24g", 0, 0.1847, 0.3143]], "relaxed_in": "r²SCAN+U (U = 1.7 eV on Mn)", "starting_structure": "a calculated one from the Alexandria database"}, "ground_state": {"method": "r²SCAN+U", "program": "our DFT code", "energy_above_hull_meV_per_atom": 33, "magnetic_order": "ferromagnetic", "kind_of_order_is_decided_in_this_method": false}, "notes_on_the_results": {"notes": ["The remaining notes are on the crystal's structure and ground state.", "The Mn ions lie on a symmetry axis and, by a rough count from the net moment, may have their d level partly filled, and no run started from a Jahn–Teller distortion that alternates from ion to ion. So r²SCAN+U could have missed a gap that needs such a distortion, or an order of the orbitals or charges.", "The crystal comes out as a metal with its U, which suits insulators: a U favours moments, and an order of charges or orbitals that would open a gap can be missed."]}, "run_times": {"this_property": ["Our DFT code, r²SCAN+U single point with Bader charges (20 atoms, 8×8×8 k-mesh, spin-polarised): 24 s on 16 vCPUs (AMD EPYC)."]}}